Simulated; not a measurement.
{"fragment": "Mo(C6H6)(CO)3", "formula": "MoC9H6O3", "abbreviations": {"C6H6": "benzene, C6H6"}, "face": "Mo(110)", "about": "Part of a network of reactions for the thermal atomic layer deposition of Mo on itself. The slab was cut from the crystal at rev-vdW-DF2's lattice (a = 3.149 Å), and is 6.7 Å thick, with its lowest 50% of atoms held. In rev-vdW-DF2's tests of this slab with Cl, CO and an adatom, a finer k-mesh than the energies' moved an energy of adsorption by up to 0.03 eV (1.5%), a wider cell (where the site was the same) by 0.02 eV (0.8%), and more held layers by 0.02 eV (0.9%), where the percentages are of those energies' mean size. ", "method": "Plane-wave PAW DFT. rev-vdW-DF2 made the structures and vibrations, from starts that learned potentials proposed, and r²SCAN+rVV10, optB88-vdW and RPBE are single points on those structures. optB88-vdW is close kin to rev-vdW-DF2, so their agreement shows little, and RPBE has no dispersion, so it binds large fragments too weakly. A star marks what is adsorbed. Each fragment is alone in its cell on a clean face, where a film that grows is crowded and rough. Energies are electronic, with no zero-point energy unless they say so. The slab is Mo100, with its lowest 50 atoms held, in a cell of 1.75 nm² by 25 Å, with a dipole correction. Its k-mesh is 2×2 shifted for structures and 3×3 for energies, which are extrapolated from a Gaussian smearing of 0.2 eV. Each energy had a search for lower electronic states. rev-vdW-DF2's also tested for a magnet, and the other methods have spin only where it found one. Free molecules and solids were relaxed in rev-vdW-DF2 too, in cells and meshes of their own, and each method has one cutoff for them and the slab. Atoms count as bonded within 1.22 times the sum of their covalent radii plus 0.1 Å, and hollows of different stacking aren't told apart. Wavenumbers are with the slab held still, so by the reduced mass the stretch of a bond to one of its atoms is too low, by up to about half where that atom is much the lighter.", "search": "The learned potential PET-MAD relaxed 112 starts, which were made by bringing the free molecule down onto the face, and as that could put its centre on the slab, 72 more that were docked. It then tried 96 changes to the lowest. Another learned potential relaxed 144 more starts. DFT relaxed 4 of the proposed structures.", "known_errors": ["Against 9 binding energies of H, O and small molecules on Ru, Rh and Ir, derived from measurements, the mean absolute error was 0.33 eV (29% of the mean size) in rev-vdW-DF2, 0.49 (43%) in r²SCAN+rVV10, 0.33 (29%) in optB88-vdW and 0.29 (25%) in RPBE. In rev-vdW-DF2, all of them were too strong. RPBE's error is mostly that of NH₃ and two alkanes, which it binds too weakly or not at all. In rev-vdW-DF2, 7 differences between them of over 0.2 eV (0.61 on average) were 25% off, and 100% had the right sign. So rev-vdW-DF2 missed our pass mark (0.2 eV and 25%, with differences under 50% off and 85% right in sign). Trends between faces are barely tested. No measured case had a halogen, a precursor or a large ligand, or was on Mo or a compound.", "In all 26 whole reactions that were checked against tabulated enthalpies (of metal halides, carbonyls and RuO₄), all four methods put the way from the gaseous precursor to the film too far uphill, by a mean 1.6 to 1.9 eV a molecule (47% to 57% of the mean size). Their spread doesn't show this error, and how it's shared among the steps is unknown.", "A random 75 early fragments were searched again, about three times as hard and from another seed. In rev-vdW-DF2 that found a state over 0.1 eV lower (3% of a mean formation energy) in 6 of them, by at most 0.8 eV. The larger ones among them had had about 50 to 65 starts on PET-MAD, where later ones have 112."], "first_starts_that_became_something_else_on_PET-MAD": {"Mo(C6H6)(CO)2* + CO*": 10, "Mo(cyclo[CCHCHCHCHCH])(CO)3* + H*": 2, "MoH(cyclo[CCHCHCHCHCH])(CO)3*": 2}, "adsorption_energy_eV": {"reaction": "Mo(C6H6)(CO)3(g) → Mo(C6H6)(CO)3*", "rev-vdW-DF2": -5.33, "r²SCAN+rVV10": -5.86, "optB88-vdW": -5.06, "RPBE": -2.67, "range": "3.19 eV, 67% of their mean size (0.80 eV without RPBE)", "signs": "agree"}, "formation_energy_eV": {"reaction": "Mo(solid) + 9 CH4(g) + 3 H2O(g) → Mo(C6H6)(CO)3* + 18 H2(g)", "rev-vdW-DF2": 6.96, "r²SCAN+rVV10": 8.16, "optB88-vdW": 6.84, "RPBE": 10.6, "range": "3.76 eV, 46% of their mean size (1.32 eV without RPBE)", "signs": "agree"}, "desorption": {"about": "Whole, by detailed balance with an ideal gas, assuming that every collision sticks with no barrier, on 15 sites a nm². It may react sooner. The adsorbate's atoms vibrate harmonically on a rigid slab, with imaginary modes and those under 50 cm⁻¹ raised to that, which understates the entropy of what is loosely bound.", "°C": [200, 300, 400], "rev-vdW-DF2_zero_point_change_on_adsorbing_eV": -0.07, "free_energy_of_adsorption_at_10_Pa_eV": {"rev-vdW-DF2": [-3.78, -3.44, -3.11], "r²SCAN+rVV10": [-4.31, -3.97, -3.64], "optB88-vdW": [-3.51, -3.17, -2.84], "RPBE": [-1.12, -0.78, -0.45]}, "log10_rate_constant_per_s": {"rev-vdW-DF2": [-36.5, -26.6, -19.6], "r²SCAN+rVV10": [-42.2, -31.3, -23.6], "optB88-vdW": [-33.7, -24.3, -17.7], "RPBE": [-8.2, -3.2, 0.3], "range": [34.0, 28.1, 23.9], "range_without_RPBE": [8.5, 7.0, 5.9]}}, "in_rev-vdW-DF2": {"bonded": "Mo to 3 Mo; C to 3 Mo (×3); O to 2 Mo (×2); O to 1 Mo", "bonds_to_the_slab_Å": {"Mo1–Mo(s)": [2.84, 2.93, 2.93], "C14–Mo(s)": [2.16, 2.23, 2.29], "O15–Mo(s)": [2.13, 2.27], "C16–Mo(s)": [2.16, 2.23, 2.29], "O17–Mo(s)": [2.13, 2.27], "C18–Mo(s)": [2.18, 2.32, 2.32], "O19–Mo(s)": [2.11]}, "own_bonds_Å": {"Mo1–C2": 2.38, "Mo1–C4": 2.38, "C2–C4": 1.41, "Mo1–C6": 2.37, "C4–C6": 1.42, "Mo1–C8": 2.37, "C6–C8": 1.42, "Mo1–C10": 2.37, "C8–C10": 1.42, "Mo1–C12": 2.36, "C2–C12": 1.42, "C10–C12": 1.41, "Mo1–C14": 2.06, "C14–O15": 1.37, "Mo1–C16": 2.06, "C16–O17": 1.37, "Mo1–C18": 2.06, "C18–O19": 1.3}, "bader_charge_e": -2.74, "bader_charges_e": {"Mo1": 1.24, "C2": -0.08, "C4": -0.08, "C6": -0.09, "C8": -0.08, "C10": -0.09, "C12": -0.09, "C14": -0.31, "O15": -1.08, "C16": -0.31, "O17": -1.08, "C18": -0.12, "O19": -1.08}, "work_function_eV": {"clean": 4.84, "with_it": 3.93}, "d_band_centre_of_the_bonded_atoms_when_clean_eV": -0.2, "largest_move_of_a_slab_atom_Å": 0.22, "wavenumbers_cm-1": "44 67 74 135 137 145 161 226 242 275 281 297 303 312 316 325 387 392 401 409 424 455 462 538 540 590 593 619 634 753 860 861 924 931 960 964 994 999 1006 1015 1024 1133 1137 1142 1215 1323 1354 1430 1431 1475 1484 3100 3104 3107 3114 3117 3120", "poses_and_their_eV_above_it_on_the_structures_mesh": [["Mo to 3 Mo; C to 3 Mo (×3); O to 2 Mo (×2); O to 1 Mo", 0.0], ["Mo to 4 Mo; C to 3 Mo (×3); O to 2 Mo (×3)", 0.45], ["Mo to 4 Mo; C to 2 Mo (×2); C to 3 Mo (×2); O to 2 Mo (×2)", 0.45]], "structure_Å": "Mo1 0.00 0.00 2.46; C2 0.83 -1.32 4.26; H3 1.38 -2.25 4.12; C4 1.52 -0.09 4.29; H5 2.61 -0.07 4.18; C6 0.80 1.13 4.38; H7 1.33 2.08 4.35; C8 -0.61 1.11 4.46; H9 -1.18 2.04 4.47; C10 -1.31 -0.13 4.43; H11 -2.40 -0.13 4.43; C12 -0.59 -1.34 4.31; H13 -1.12 -2.29 4.22; C14 1.64 0.71 1.43; O15 2.97 0.74 1.74; C16 -0.12 -1.77 1.42; O17 0.30 -3.04 1.74; C18 -1.55 1.10 1.65; O19 -2.53 1.78 2.16; Mo(s) -1.74 -0.71 0.21; Mo(s) 1.04 -0.73 -0.08; Mo(s) 0.09 1.89 0.22; Mo(s) 2.82 1.95 -0.01; Mo(s) 3.77 -0.65 0.12; Mo(s) -0.90 -3.30 -0.01; Mo(s) 1.87 -3.33 0.12; Mo(s) -2.77 1.96 0.07"}, "run_times": ["a search for a fragment's poses with the learned potential PET-MAD (119 atoms): 2,247 s on 16 vCPUs (AMD EPYC).", "relaxations with a learned potential, and not DFT (119 atoms): 35 s on one shared H100.", "rev-vdW-DF2 relaxation of a slab, 5 runs (100 to 119 atoms): 112 to 1,464 s each on 16 vCPUs (AMD EPYC).", "rev-vdW-DF2 single point on a slab, with a search for lower electronic states, 3 runs (100 to 119 atoms): 64 to 948 s each on 16 vCPUs (AMD EPYC).", "r²SCAN+rVV10 single point on a slab, with a search for lower electronic states, 2 runs (100 to 119 atoms): 253 to 478 s each on 16 vCPUs (AMD EPYC).", "optB88-vdW single point on a slab, with a search for lower electronic states, 2 runs (100 to 119 atoms): 78 to 174 s each on 16 vCPUs (AMD EPYC).", "RPBE single point on a slab, with a search for lower electronic states, 2 runs (100 to 119 atoms): 63 to 184 s each on 16 vCPUs (AMD EPYC).", "rev-vdW-DF2 force constants of an adsorbate by finite differences in the DFT code, 4 runs (119 atoms): 1,258 to 2,056 s each on 16 vCPUs (AMD EPYC)."]}